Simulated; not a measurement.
{"formula": "Ta6Fe5Ru", "space_group": "Cmmm", "property": "magnetocrystalline anisotropy and orbital moments", "method": {"name": "r²SCAN with spin–orbit coupling, in the projected form, by second variation, summed by tetrahedra", "program": "dft", "known_error": "On 20 ferromagnetic metals in our tests, given their measured structures and orders, it had the measured easy direction for 16 and the anisotropy constant within a factor of two for 10, but another order can reverse its sign. r²SCAN has no unique form for spins that can tilt. On 60 random magnets with small cells, in the DFT code but with smearing, older PAW data and coarser k-meshes, the spin–orbit part in its multicollinear form, which we trust less, differed from the projected form's by a median of 21%, and had the other sign for 6. In the projected form, second variation came within 10% of self-consistent runs for 56 of the 58 of those that had both."}, "notes": ["With so heavy an element, second variation can be a third off a self-consistent result.", "The anisotropy is for 0 K, and includes the dipolar energy. We haven't tested the orbital moments against measurements.", "An element's sites are numbered as they come in the structure.", "The remaining notes are on the crystal's structure and ground state.", "r²SCAN puts the magnetic metals Cr, Fe and Co too low in energy beside many of their compounds, so one that has been made can seem unstable, most of all where that element is among its competing phases.", "r²SCAN can give a metal moments that are too large, or that the real one lacks, and can choose the wrong order."], "caution": "Some of these results are doubtful; see the notes after them.", "values": {"anisotropy_constant_MJ_per_m3": 0.14, "anisotropy_energy_meV_per_magnetic_atom": 0.031, "easy_axis": "a", "hard_axis": "c", "direction_is_clear_of_the_k_point_error": false, "spin_magnetisation_T": 0.38, "orbital_moments_μB": {"spins along a": {"Fe1": 0.045, "Fe2": 0.047, "Fe3": 0.052, "Ru": 0.007}, "spins along b": {"Fe1": 0.043, "Fe2": 0.047, "Fe3": 0.053, "Ru": 0.009}}}, "structure": {"cell": {"a": 4.36, "b": 13.092, "c": 6.155}, "sites": [["Ta", "4k", 0, 0, 0.2446], ["Ta", "8n", 0, 0.3309, 0.2483], ["Fe", "2b", 0.5, 0, 0], ["Fe", "4i", 0, 0.1662, 0], ["Fe", "4j", 0, 0.1656, 0.5], ["Ru", "2c", 0.5, 0, 0.5]], "relaxed_in": "r²SCAN", "starting_structure": "a calculated one from the Alexandria database"}, "ground_state": {"method": "r²SCAN", "program": "dft", "energy_above_hull_meV_per_atom": 46, "magnetic_order": "ferromagnetic"}, "notes_on_the_results": {"notes": ["Spin–orbit coupling is added to the collinear state by second variation. In r²SCAN the spin moments within atomic spheres are Ta1 −0.22, Ta2 −0.25, Fe1 1.72, Fe2 1.67, Fe3 1.75, Ru 0.13 μB.", "The easiest direction comes out as a. Spins along b cost 0.0313 meV per magnetic atom more, and along c, the hardest, 0.0483. The barrier between the first two is K = 0.143 MJ/m³, to within about 0.096 from the k-points and how they are summed. K is too near its error, so which direction is easier isn't settled.", "In meV per magnetic atom, the energy along b less that along a is made of +0.0135 from spin–orbit coupling in second variation with smearing, +0.0176 from removing the smearing and +0.0003 from the dipolar fields between the atoms (without a sample's shape). Half the change in each element's spin–orbit energy is Ta +0.0306, Fe −0.0135, Ru +0.0003. That splits what two elements cause together equally between them, and would add up to the first part if second order were exact. The shares leave out what removing the smearing adds, so they are at best a rough guide to which element causes the anisotropy.", "Orbital moments are means over a site's atoms, projected on orthogonalised (Löwdin) atomic orbitals, in second variation, and positive where parallel to the atom's spin.", "The anisotropy field 2|K|/M would be 0.94 T and the hardness 1.11, but no field, magnetic hardness or energy product is given as a value, since K's sign isn't settled.", "The dipolar part is summed over the spin density of the run without spin–orbit coupling. It leaves out each atom's field on itself, taking an atom to be all the points that lie nearest to it.", "In its projected form, r²SCAN sees the spin density only along the direction that is being tested, so a tilt of the spins away from that direction has no exchange field.", "The finest k-mesh has 8,100 points. The directions' energies are summed on it by tetrahedra, which have no smearing but converge more slowly with the k-mesh. The density, the spin and orbital moments and the elements' shares have a Gaussian smearing of 0.1 eV. The PAW data and the cutoff, of 561 eV, are the defaults of the DFT code."]}, "run_times": {"this_property": ["r²SCAN single point (12 atoms, 300 k-points, spin-polarised): 2.5 min on 8 vCPUs (Intel Xeon).", "NumPy and SciPy, dipolar sum over the spin density: 46 s on 8 vCPUs (Intel Xeon).", "r²SCAN single point with force-theorem magnetic anisotropy, continued from the converged state, 2 runs (12 atoms, 300 k-points, spin-polarised): 15 min (2,400-point k-mesh for the non-self-consistent bands) and 23 min (8,100-point k-mesh for the non-self-consistent bands) on 8 vCPUs (Intel Xeon).", "Together these used 5.5 vCPU-hours."]}}